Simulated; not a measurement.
{"formula": "K2GaI3", "space_group": "Immm", "property": "Bader charges", "method": {"name": "r²SCAN+rVV10, with Bader's analysis of the density", "program": "our DFT code", "known_error": "In our tests on over 100 crystals, our DFT code's and VASP's mean charges of an element differed by 0.01 e in the median, and by about 0.3 e at most, in perchlorates, where our DFT code's match a calculation with all the electrons."}, "notes": ["A Bader charge is not an oxidation state: in a salt it's usually smaller, and in an alloy it also counts how the atoms share the space.", "Our own script averages the atoms' charges, and gives any maximum of the density on a bond between two like atoms of a non-metal or metalloid to those atoms.", "The values leave out spin–orbit coupling.", "The remaining notes are on the crystal's structure and ground state.", "The gap of a halide in r²SCAN+rVV10 is typically 25 to 35% too narrow, by our tests."], "values": {"mean_charges_e": {"K": 0.82, "Ga": 0.58, "I": -0.74}, "mean_basin_volumes_Å3": {"K": 22.3, "Ga": 26.6, "I": 56.8}}, "structure": {"cell": {"a": 4.84, "b": 6.85, "c": 14.573}, "sites": [["K", "4i", 0, 0, 0.3314], ["Ga", "2a", 0, 0, 0], ["I", "2d", 0.5, 0, 0.5], ["I", "4j", 0.5, 0, 0.1572]], "relaxed_in": "r²SCAN+rVV10", "starting_structure": "a calculated one from the Alexandria database"}, "ground_state": {"method": "r²SCAN+rVV10", "program": "our DFT code", "energy_above_hull_meV_per_atom": 76, "magnetic_order": "none"}, "run_times": {"this_property": ["Our DFT code, r²SCAN+rVV10 single point with Bader charges (6 atoms, 160 k-points): 22 s on 4 vCPUs (Intel Xeon)."]}}